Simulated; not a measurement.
{"formula": "Pt7Al2Sn", "space_group": "I4/mmm", "property": "optical response and colour of a metal", "method": {"name": "r²SCAN", "program": "dft", "known_error": "In our tests on 21 metals, its reflectance near 633 nm missed the measured one by 4 percentage points in the median, but by 19 to 28 in copper, TiN and AuAl₂, and in an earlier test by 38 in VN."}, "notes": ["The spectrum is that of independent particles, without local fields or spin–orbit coupling. The free electrons' damping isn't calculated, but taken as 0.1 eV. The transitions between bands are smeared by 0.1 eV, and their lifetimes, which would smooth peaks and dips, are left out.", "A reflectance is a flat surface's at normal incidence, and the colour is that of its mirror reflection in daylight. They and ε are means over polarisations. The film is free-standing and has that mean ε, and the sunlight is AM1.5G. The sphere is far smaller than the wavelength, and a value for a range is a mean over photon energy.", "The lowest plasmon is taken as the first energy at which ε₁ rises through zero with an ε₂ under 2, or under 5 if that zero is sharp. The strongest peak of energy loss can lie far higher. Over 8 eV ε₁ often grazes zero, so the plasmon can be many eV wide, and another zero could have counted. Its energy hasn't been tested against measurement."], "structure": {"cell": {"a": 4.056, "c": 19.681}, "sites": [["Pt", "2a", 0, 0, 0], ["Pt", "4d", 0, 0.5, 0.25], ["Pt", "8g", 0, 0.5, 0.1016], ["Al", "4e", 0, 0, 0.1763], ["Sn", "2b", 0, 0, 0.5]], "relaxed_in": "r²SCAN", "starting_structure": "a calculated one from the Alexandria database"}, "values": {"unscreened_plasma_energy_of_free_electrons_eV": 3.84, "least_unscreened_plasma_energy_over_polarisations_eV": 3.23, "polarisation_of_plasmon_and_onset": "across c", "lowest_plasmon_eV": 17.38, "interband_onset_eV": null, "reflectance_percent": {"450 nm": 61, "550 nm": 60, "633 nm": 62, "650 nm": 63}, "permittivity_at_633_nm": {"ε1": -5.9, "ε2": 25}, "interband_ε2": {"0.5 eV": 41, "0.75 eV": 75, "1 eV": 49, "1.25 eV": 44, "1.5 eV": 45, "2 eV": 24, "3 eV": 13, "5 eV": 5.9}, "plasmonic_quality_−ε1/ε2_at_633_nm": 0.24, "colour_CIELAB": {"L*": 82, "a*": 1, "b*": 0, "C*": 1}, "sunlight_absorbed_by_an_opaque_piece_percent": 36, "daylight_through_a_10_nm_film_percent": 18, "width_of_hyperbolic_range_eV": 0.0, "absorption_of_a_small_sphere_in_water_um2_per_um3": {"400 to 700 nm": 14, "700 to 1350 nm": 3.4}, "mean_interband_ε2_from_800_to_2500_nm": 53}, "ground_state": {"method": "r²SCAN", "program": "dft", "energy_above_hull_meV_per_atom": 77, "magnetic_order": "none"}, "notes_on_the_results": {"notes": ["The free electrons' plasma energy is 3.84 eV (4.1 across c and 3.2 along c). The plasmon is given for light polarised across c, where the crystal conducts best. That polarisation's ε₁ first rises through zero at 0.49 eV, but with an ε₂ of 48 that is too damped to count as a plasmon. The lowest zero that is sharp, or has little loss, is the plasmon at 17.38 eV.", "Up to 8 eV, the mean ε₂ of the transitions between bands has a local peak of 76 at 0.8 eV. For light polarised across c, the ε₂ of the transitions between bands is already over 1 at 0.3 eV, the lowest energy that is looked at, so no onset is given. A clear window, in which it stays under 1 just above the plasmon, is looked for only where the plasmon lies under 5 eV.", "At 633 nm, depending on the polarisation, it reflects 61% across c and 63% along c, a contrast of 2 points.", "The absorption of a small sphere of it in water has no strong, clear peak between 0.5 and 5 eV, but rises to 68 μm² per μm³ by 5 eV. The sphere's plasmon needs ε₁ near −3.5 and a small ε₂.", "From 4.81 eV to 5.97 eV, ε₁ is negative for one polarisation and positive for another, and that is the widest of several such stretches. But to count as hyperbolic it has to be larger in size than ε₂ in both, and no such range is 0.05 eV wide. Within that stretch it comes nearest at 4.97 eV, where ε is −0.91 + 6.2i across c and 0.84 + 5.4i along c."]}, "run_times": {"this_property": ["r²SCAN single point with independent-particle optics (10 atoms, 512 k-points, 158 bands, k·p interpolation between the k-points): 4.2 min on 4 vCPUs (Intel Xeon)."]}}